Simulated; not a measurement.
{"formula": "C9H8N4", "space_group": "P2_1", "property": "effective masses", "method": {"name": "r²SCAN+rVV10 without spin–orbit coupling or phonons, as the bare bands' conductivity masses, averaged over each edge's carriers at 300 K", "program": "The DFT code and BoltzTraP2 26.3.1"}, "notes": ["A carrier's mass is the harmonic mean over directions.", "The distance to the next band is the least at one k-point, among the states within 0.1 eV of the edge.", "A density-of-states mass gives the effective density of states at 300 K, and can lie under the conductivity mass where a band isn't parabolic.", "Values are capped at 50 mₑ. A heavier mass is only rough, and the interpolation's noise can make it far too light.", "Coordinates of k are in the reciprocal axes of the conventional cell.", "The remaining notes are on the crystal's structure and ground state.", "In a crystal of molecules, the gap in r²SCAN+rVV10 was typically 35 to 45% narrower than by G₀W₀ in our tests."], "values": {"electron_mass_mₑ": 11, "electron_masses_by_direction_mₑ": {"along b": 5.6, "at 15° from the normal to the ab plane": 12, "at 15° from a": "over 50"}, "electron_density_of_states_mass_mₑ": 9.2, "effective_density_of_conduction_states_at_300_K_per_cm3": 7e+20, "conduction_bottom_at": "near k = (0.2, 0, 0.2)", "distance_to_the_next_conduction_band_eV": 0.0, "hole_mass_mₑ": 4.6, "hole_masses_by_direction_mₑ": {"along b": 1.6, "along a": "over 50", "normal to the ab plane": "over 50"}, "hole_density_of_states_mass_mₑ": 14, "effective_density_of_valence_states_at_300_K_per_cm3": 1.3e+21, "valence_top_at": "zone-boundary point k = (0.5, 0.5, 0)", "distance_to_the_next_valence_band_eV": 0.0}, "structure": {"cell": {"a": 7.204, "b": 4.437, "c": 12.685, "beta": 103.86}, "sites": [["C", "2a", 0.0277, 0, 0.3267], ["C", "2a", 0.0757, 0.9076, 0.8349], ["C", "2a", 0.0901, 0.7911, 0.4111], ["C", "2a", 0.1287, 0.1246, 0.9212], ["C", "2a", 0.1521, 0.0814, 0.2594], ["C", "2a", 0.199, 0.8211, 0.767], ["C", "2a", 0.2701, 0.6676, 0.4287], ["C", "2a", 0.3349, 0.948, 0.2778], ["C", "2a", 0.3922, 0.7451, 0.3612], ["H", "2a", -0.0067, 0.7316, 0.4613], ["H", "2a", 0.0224, 0.1758, 0.967], ["H", "2a", 0.2553, 0.4277, 0.0847], ["H", "2a", 0.3394, 0.9247, 0.7795], ["H", "2a", 0.3181, 0.5106, 0.495], ["H", "2a", 0.4282, 1.0099, 0.2256], ["H", "2a", 0.4684, 0.5279, 0.0465], ["H", "2a", 0.4671, 0.1429, 0.6245], ["N", "2a", 0.0967, 0.286, 0.1788], ["N", "2a", 0.1506, 0.6231, 0.6893], ["N", "2a", 0.2949, 0.2538, 0.9441], ["N", "2a", 0.3324, 0.4469, 0.0263]], "relaxed_in": "r²SCAN+rVV10", "starting_structure": "a measured one from the Crystallography Open Database"}, "ground_state": {"method": "r²SCAN+rVV10", "program": "dft", "energy_above_hull_meV_per_atom": 244, "magnetic_order": "none"}, "notes_on_the_results": {"notes": ["Electrons, whose edge lies at a point near k = (0.2, 0, 0.2): 5.61 mₑ along b, 12.4 at 15° from the normal to the ab plane and 66 at 15° from a, with a harmonic mean of 11.0. Their density-of-states mass, with all bands and valleys, is 9.20 mₑ. At the edge's own wavevector, the next band lies 0.12 eV higher. Among the states within 0.1 eV of the edge, that vertical distance falls to zero.", "Holes, whose edge lies at the zone-boundary point k = (0.5, 0.5, 0): 1.59 mₑ along b, 71 along a and over 440 normal to the ab plane, with a harmonic mean of 4.64. Their density-of-states mass, with all bands and valleys, is 13.7 mₑ. Two bands meet at the edge, to within 5 meV."], "on_the_method": {"known_error": "We have no test on crystals of molecules or on bands as narrow as its electrons' and holes', whose masses depend strongly on the functional, and whose real carriers often hop as small polarons."}}, "run_times": {"this_property": ["r²SCAN+rVV10 single point with band energies, 7 runs (42 atoms, 30 k-points): from 7 s (bands at 2 k-points) to 60 s (bands at 253 k-points) on 16 vCPUs, summing to 3.8 min.", "BoltzTraP2, band interpolation and Boltzmann transport (42 atoms, 4 bands, 573 irreducible k-points): 15 s on 4 vCPUs (AMD EPYC).", "Together these used 61 vCPU-minutes."]}}